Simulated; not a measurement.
{"formula": "Ba2Ag2CuZnF14", "space_group": "C2/c", "property": "orbital make-up of the electronic states", "method": {"name": "r²SCAN+U (U = 3 eV on Cu), with Löwdin's projections of the states", "program": "our DFT code", "known_error": "In our tests on eleven compounds of Cr to Ni, VASP's U, which acts on other orbitals than our DFT code's, gave the d states 1 to 9 points more of the valence edge, in one made the lowest empty state another band's, and moved the d states' centre up by up to 0.4 eV and the anion's p down by up to 0.6 in the five where those were compared, while another choice of orbitals often changes a share by 10 to 60% of itself."}, "notes": ["Our DFT code projects the states on free atoms' orbitals, made orthogonal by Löwdin's method, and our own script averages over energy, so counts and shares are approximate.", "A shell's centre is the mean energy of the middle 80% of its filled states, over all its element's atoms, and its marks are the means around their 10% and 90% points. Its count includes its share of the bonds, so a formally empty shell has one too.", "What a shell has below the lowest energy that is counted, as in the 2s bands of N, O and F, is left out, so its count can be short.", "In our tests against measurement (in arXiv:1505.05245 and arXiv:2007.11150), r²SCAN put the d states of Zn and Cd 1.6 to 3.2 eV too high.", "Energies are from the valence-band top, and states are counted down to −12 eV, or −17 for Ba 5p and Zn 3d. A shell may have gaps between its marks, so its centre is a mean and needn't be a level. Weight in a distant band can pull a mark far out, and the centre too.", "The U lowers the filled states of the shell that it acts on and raises the empty ones, so these figures depend on its size.", "The shares of the highest filled and the lowest empty state are means over any states that are degenerate with them. Those within 0.3 eV can differ, since a flatter band nearby can outweigh that state.", "The rest of the states lies in shells that aren't named, such as most elements' outer s, or in no orbital, as between the atoms. Most metals' empty p shells aren't projected on, so their neighbours' counts and shares take in part of that weight.", "The empty d shell of Ba is projected on for the shares, and not for the counts.", "The d shell of Ba is wide enough to take in part of the neighbours' states, so its weight in the filled states can be too high.", "These states are calculated without spin–orbit coupling, which would split Ba 5p.", "The remaining notes are on the crystal's structure and ground state.", "r²SCAN+U can choose the wrong magnetic order, or give one to a crystal that really has none.", "Where Cu is beyond divalent, the gap and the moments can be false: r²SCAN with a U gave both to LaCuO₃, whose films are paramagnetic metals (Wang et al., arXiv:2504.07369, 2025)."], "caution": "The crystal's structure or ground state is in some doubt; see the notes after the results.", "structure": {"cell": {"a": 14.109, "b": 5.235, "c": 14.85, "beta": 90.51}, "sites": [["Ag", "8f", 0.1169, 0.4823, 0.3732], ["Ba", "8f", 0.1847, 0.4222, 0.1206], ["Cu", "4a", 0, 0, 0], ["Zn", "4e", 0, 0.9481, 0.25], ["F", "8f", 0.0131, 0.3675, 0.6669], ["F", "8f", 0.0424, 0.0889, 0.1181], ["F", "8f", 0.0757, 0.3057, 0.494], ["F", "8f", 0.1108, 0.1771, 0.281], ["F", "8f", 0.1372, 0.2003, 0.9553], ["F", "8f", 0.1773, 0.3058, 0.7713], ["F", "8f", 0.2463, 0.1001, 0.5877]], "relaxed_in": "r²SCAN+U (U = 3 eV on Cu)", "starting_structure": "a calculated one from the Materials Project"}, "values": {"filled_shells": {"Ag 4d": {"electrons_per_atom": 8.9, "centre_eV": -3.6, "lower_mark_eV": -5.6, "upper_mark_eV": -0.8}, "Ba 5p": {"electrons_per_atom": 6.0, "centre_eV": -9.33, "lower_mark_eV": -9.5, "upper_mark_eV": -8.1}, "Cu 3d": {"electrons_per_atom": 9.1, "centre_eV": -2.53, "lower_mark_eV": -4.9, "upper_mark_eV": -0.5}, "Zn 3d": {"electrons_per_atom": 10.0, "centre_eV": -3.5, "lower_mark_eV": -4.7, "upper_mark_eV": -1.6}, "F 2p": {"electrons_per_atom": 5.7, "centre_eV": -2.53, "lower_mark_eV": -4.8, "upper_mark_eV": -1.0}}, "shares_within_0.3_eV_of_the_valence_band_top_percent": {"F 2p": 54, "Ag 4d": 25, "Cu 3d": 18, "Zn 3d": 1, "the rest": 2}, "shares_within_0.3_eV_of_the_conduction_band_bottom_percent": {"F 2p": 50, "Ag 4d": 46, "Cu 3d": 1, "Ba 5d": 1, "the rest": 2}, "shares_of_the_highest_filled_state_percent": {"F 2p": 45, "Cu 3d": 37, "Ag 4d": 14, "Zn 3d": 1, "Ba 5d": 1, "the rest": 2}, "shares_of_the_lowest_empty_state_percent": {"F 2p": 48, "Ag 4d": 48, "Ba 5d": 1, "the rest": 3}}, "ground_state": {"method": "r²SCAN+U", "program": "our DFT code", "energy_above_hull_meV_per_atom": 43, "magnetic_order": "antiferromagnetic"}, "notes_on_the_results": {"notes": ["The highest energy at which Ba 5p holds most of the states is −9.20 eV, and the next band begins 3.20 eV above that.", "The remaining notes are on the crystal's structure and ground state.", "The electrons with a U may settle in several states, and this is the lowest that a search found in this cell.", "The crystal has moments on Ag, which has no U, and in our tests on such compounds the gap in r²SCAN+U was typically a third of HSE06's."]}, "run_times": {"this_property": ["Our DFT code, r²SCAN+U single point with density of states, 2 runs (80 atoms, 36 k-points, 192-point k-mesh for the density of states, spin-polarised): 28 to 33 min each on 16 vCPUs.", "Of these, the runs added for the analysis of the shells (methods run: r²SCAN+U) used 7.4 vCPU-hours.", "Of these, the runs added for the analysis of the band edges (methods run: r²SCAN+U) used 8.9 vCPU-hours.", "A calculation may also rest on runs that weren't added for it."]}}